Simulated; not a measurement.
{"formula": "LaNi12B6", "space_group": "Cmc2_1", "property": "sound speeds, the Debye temperature, and rough estimates of the thermal conductivity", "method": {"name": "Christoffel's equation for sound, starting from the crystal as relaxed in r²SCAN+D3", "program": "dft", "run_in": "r²SCAN+D3", "by_quantity": ["Debye temperature, longitudinal speed of sound, transverse speed of sound: r²SCAN+D3, from the elastic constants"], "in_general": "The elastic constants, from strained cells in the ground state's own method, give the speeds and the Debye temperature. Cahill's model gives the conductivity of a glass, and Slack's formula a rough one for the crystal, with no scattering calculated and the anharmonicity guessed from Poisson's ratio. In our test on 51 measured crystals, with r²SCAN's elastic constants, Slack's was typically off by a factor of 2.6, either way. The ground state's own program gives the stresses. Our own scripts fit the elastic constants to them, and apply the published formulas."}, "values": {"longitudinal_sound_speed_of_a_polycrystal_in_km/s": 6.67, "shear_sound_speed_of_a_polycrystal_in_km/s": 3.64, "Debye_mean_of_the_sound_speeds_in_km/s": 4.06, "highest_sound_speed_in_any_direction_in_km/s": 6.85, "lowest_sound_speed_in_any_direction_in_km/s": 3.25, "acoustic_impedance_of_a_polycrystal_in_MRayl": 52.9, "Debye_temperature_from_the_elastic_constants_in_K": 561, "least_lattice_thermal_conductivity_at_300_K_by_Cahill's_model_in_W/(m_K)": 1.34, "lattice_thermal_conductivity_at_300_K_by_Slack's_formula_in_W/(m_K)": null}, "structure": {"cell": {"a": 9.497, "b": 7.318, "c": 10.946}, "sites": [["La", "4a", 0, 0.1676, -0.0007], ["Ni", "4a", 0, 0.2235, 0.3993], ["Ni", "4a", 0, 0.4302, 0.5838], ["Ni", "8b", 0.1336, 0.0126, 0.2437], ["Ni", "8b", 0.133, 0.3285, 0.7637], ["Ni", "8b", 0.1326, 0.3415, 0.2248], ["Ni", "8b", 0.1816, 0.1886, 0.5623], ["Ni", "8b", 0.1901, 0.4654, 0.4321], ["B", "4a", 0, 0.1642, 0.6675], ["B", "4a", 0, 0.4859, 0.3376], ["B", "8b", 0.2058, 0.1912, 0.3779], ["B", "8b", 0.2134, 0.4637, 0.6131]], "relaxed_in": "r²SCAN+D3", "starting_structure": "a measured one from the Crystallography Open Database"}, "notes_on_the_results": {"notes": ["Sound, from the elastic constants by the DFT code's r²SCAN+D3: in a polycrystal 6.67 km/s lengthwise and 3.64 in shear, from a bulk modulus of 212 GPa, a shear modulus of 105 GPa and a density of 7.93 g/cm³. Its acoustic impedance is 52.9 MRayl.", "The three waves' speeds in km/s are 6.85, 3.78 and 3.25 along a; 6.85, 3.74 and 3.25 along b; 6.53, 3.78 and 3.74 along c. Over all directions they range from 3.25 to 6.85.", "Debye temperature: 561 K, from a mean speed of 4.06 km/s, which is over the single crystal's directions and weights the slowest waves most.", "Cahill's model gives 1.34 W/(m K) at 300 K for the conductivity that its lattice would have as a glass, which is roughly the least that it could have.", "In r²SCAN+D3 it is a metal, whose electrons carry and scatter heat, so Slack's estimate is left out."]}, "run_times": {"this_calculation": ["r²SCAN+D3 relaxation in a fixed cell for the elastic constants, 6 runs (38 atoms, 600 k-points, 6 steps): 29 to 72 min each on 16 vCPUs (AMD EPYC), summing to 3.9 h."]}}